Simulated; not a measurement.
{"formula": "Y2Ge5", "space_group": "Pmmn", "property": "relaxed structure and formation energy", "method": {"name": "r²SCAN", "program": "dft", "known_error": "On alloys and other crystals with few anions or none in our tests, it missed measured formation enthalpies by 0.05 eV per atom and volumes by 1.5% on average. Its competing phases and elements may have used one too. Put on one zero, their energies agreed within 0.13 meV per atom in nine of ten, but about one magnetic run in fifty ended in another state."}, "notes": ["A learned potential took the relaxation's first steps, and DFT finished it. No distortion of lower symmetry was looked for, except any that an order of spins or orbitals brings, so the crystal may be unstable against one.", "The hull is built from a list of measured and predicted phases of these elements, in the same method. Most of those were relaxed by a learned potential and then loosely by DFT, which in a few left the potential's cell as it was.", "In our tests the cohesive energies of 22 transition metals missed by 0.4 eV per atom on average, and a compound carries its elements' errors in proportion.", "The states at the Fermi level are averaged over about 0.1 eV.", "A label such as Y1 counts that element's sites, in the structure's order.", "The formation energy is relative to hcp Y (ferromagnetic in r²SCAN, unlike the real metal; the moments lower it by about 40 meV per atom) and diamond Ge.", "Our list of phases has no other structure of this formula, so none was compared."], "structure": {"origin_choice": 2, "cell": {"a": 3.897, "b": 4.011, "c": 18.832}, "sites": [["Y", "2a", 0.25, 0.25, 0.1255], ["Y", "2b", 0.25, 0.75, 0.6865], ["Ge", "2a", 0.25, 0.25, 0.4356], ["Ge", "2a", 0.25, 0.25, 0.5667], ["Ge", "2a", 0.25, 0.25, 0.8232], ["Ge", "2b", 0.25, 0.75, 0.0038], ["Ge", "2b", 0.25, 0.75, 0.2611]], "relaxed_in": "r²SCAN", "before_relaxation": {"source": "a calculated one, made by putting other elements into a structure from the Materials Project or the Crystallography Open Database and relaxing it with the learned potential PET-OMat", "space_group": "Pmmn", "origin_choice": 2, "cell": {"a": 3.949, "b": 4.097, "c": 18.33}, "sites": [["Y", "2a", 0.25, 0.25, 0.128], ["Y", "2b", 0.25, 0.75, 0.6907], ["Ge", "2a", 0.25, 0.25, 0.4341], ["Ge", "2a", 0.25, 0.25, 0.5697], ["Ge", "2a", 0.25, 0.25, 0.8296], ["Ge", "2b", 0.25, 0.75, 0.0038], ["Ge", "2b", 0.25, 0.75, 0.262]]}}, "values": {"formation_energy_eV_per_atom": -0.552, "energy_above_hull_meV_per_atom": 38, "cohesive_energy_eV_per_atom": 4.5, "band_gap_eV": 0.0, "states_at_fermi_level_per_eV_per_atom": 0.33, "unenhanced_sommerfeld_coefficient_mJ_per_K2_per_mol_of_atoms": 0.79, "density_g_per_cm3": 6.1, "volume_Å3_per_atom": 21.02, "magnetic_order": "none", "dimensions_of_bonding": 3, "is_polar": false, "nearest_neighbours_Å": {"Ge–Ge": 2.47, "Y–Ge": 2.96}, "neighbours": {"Y1 and Y2": "10 Ge at 2.96 to 3.26 Å", "Ge1 and Ge2": "5 Ge (1 at 2.47 and 4 at 2.80 Å) and 2 Y at 3.01 to 3.02 Å", "Ge3 and Ge5": "2 Ge at 2.51 Å (102° apart) and 6 Y at 2.96 to 3.26 Å", "Ge4": "4 Ge at 2.80 Å and 4 Y (2 at 3.05 and 2 at 3.12 Å)"}, "shortest_distances_of_other_pairs_Å": {"Y–Y": 3.9}, "lowest_mixture_of_other_formulas": [{"formula": "Y3Ge5", "space_group": "Fdd2", "share_of_atoms": 0.762, "formation_energy_eV_per_atom": -0.774, "structure_is_from": "the Materials Project"}, {"formula": "Ge", "share_of_atoms": 0.238}], "energy_above_that_mixture_meV_per_atom": 38}, "notes_on_the_results": {"notes": ["The relaxed crystal is itself among the listed phases, one built by analogy.", "No moments survive from a start with parallel spins."]}, "run_times": {"relaxation_and_ground_state": ["r²SCAN single point, 2 runs (14 atoms): 18 s (140 k-points, light settings) and 21 s (30 k-points, spin-polarised) on 4 vCPUs (AMD EPYC).", "r²SCAN single point, 2 runs (14 atoms): 9 s (324 k-points) and 12 s (140 k-points, spin-polarised, light settings) on 16 vCPUs (AMD EPYC).", "r²SCAN relaxation, 2 runs (14 atoms, 5 steps): 13 s (128 k-points) and 22 s (324 k-points) on 16 vCPUs (AMD EPYC).", "r²SCAN single point with band energies (14 atoms, 180 k-points, bands at 180 k-points): 17 s on 16 vCPUs (AMD EPYC).", "Together these used 22 vCPU-minutes."]}}